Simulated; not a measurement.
{"material": "amorphous Ga₀.₆Zr₀.₄O₁.₄₆N₀.₁₆ on monolayer WSe₂", "family": "amorphous insulators on monolayer channels", "design": {"channel": "WSe2", "host": "Ga", "guest": "Zr", "share": 0.4, "nitrogen": 0.1}, "what": "one periodic stack of amorphous Ga₀.₆Zr₀.₄O₁.₄₆N₀.₁₆ and monolayer WSe₂, with two interfaces", "formula": "Ga30W12Zr20H8N8O77Se24", "method": "A stack is periodic, with one perfect trigonal prismatic sheet of 12 formula units between the two faces of a film of the insulator. The film was melted and quenched alone by the learned potential PET-MAD, with every mass set to 25 u, and four hydrogens on each face, which extra anions balance (two H₂O in an oxide). Restraints kept it within 21 Å, the anions apart, and each hydrogen on an anion near its face. That potential, with D3's dispersion, laid the sheet on the film and set the stack's height. Then r²SCAN+rVV10 relaxed its atoms for up to about eight steps at Γ, and r²SCAN at one other k-point lined up the sheet and the film's middle by the potentials at their atoms. The insulator's edges are medians over 6 cells of the glass alone, which PET-MAD quenched and r²SCAN relaxed. They are from PBE0 with 1/ε∞ of exact exchange, in one snapshot of PET-MAD's zero-point and 300 K vibrations. The sheet is cut from the 2H crystal, as r²SCAN+rVV10 relaxes that. Its edges are the free sheet's in HSE06, each moved as spin–orbit coupling moves r²SCAN's. The code is our DFT code, but for the crystal, the spin–orbit shifts and the glass's ε∞, which are VASP's.", "check_against_measurements": {"summary": "This method failed its check, against 20 barriers for holes by photoemission on MoS₂ and WS₂ of one or more layers. A change of insulator was 1.31 eV off (root mean square), where 0.5 was allowed and predicting no change gives 1.28. The values were 1.0 eV off, and the worst, one each of TiO₂ and ZnO, 2.5 eV. Three changes of channel on silica were 0.95 eV off, against 0.57. Six conduction edges by internal photoemission were from 0.4 eV too low to 1.4 eV too high. These figures are from before hydrogen was tethered to the anions in the melt. The channel's gap, which the barrier for electrons subtracts, is unchecked, as are the density, the permittivity and the bonds.", "properties": {}}, "caveats": ["The barriers rest on the dipoles of the film's faces, which the potential and the assumed amount of hydrogen set, and the standard errors leave that out. The potential feels no long-range field, and nothing keeps a film unpolarised. So a stack's barriers are for the film's middle, between faces whose own can differ by 2 eV. An insulator that is grown on a sheet may meet it quite differently, and its screening of the sheet's gap isn't included.", "A stack has a gap if r²SCAN gives it over 0.3 eV at its one k-point. The others are averaged in, and the mean is unsound if they are the majority.", "By our own rule, a cell is partly crystallised if its cations' strongest Bragg peak is over half a perfect crystal's. Glassy ones have 0.15 to 0.4 of it, and some lie between.", "The hybrid's gaps of these glasses can miss those of real films by about 2 eV either way. Silica's is 9.9 eV against a measured 8.9 (Afanas'ev and Stesmans, 2000).", "The quick quench leaves defects in some films, such as molecules of water, or silicon with under four anions."], "this_stack": {"electron_barrier_ev": 0.757, "hole_barrier_ev": 2.358, "r2scan_gap_at_one_k_point_ev": 2.291}, "mean_of_all_stacks": {"electron_barrier_ev": 0.635, "hole_barrier_ev": 2.481, "percent_with_a_gap": 100.0}, "partly_crystallised": false, "strongest_bragg_peak_of_the_cations": 0.262, "closest_pair_across_without_hydrogen": {"atoms": "Se–O", "angstrom": 2.95}, "hydrogens_on_no_anion": 0, "oxygens_with_two_or_more_hydrogens": 0, "quench_ps": 15.0, "structure_from_learned_potential": {"lattice_angstrom": [[11.424, 0.0, 0.0], [-5.712, 9.894, 0.0], [0.0, 0.0, 25.244]], "sites_fractional": [["W", 0.1655, 0.6532, 0.0574], ["Se", 0.8331, 0.3194, 0.9908], ["Se", 0.832, 0.3193, 0.1228], ["W", 0.333, 0.9849, 0.0569], ["Se", 0.9994, 0.6523, 0.9908], ["Se", 0.9982, 0.6518, 0.1232], ["W", 0.1664, 0.1522, 0.0571], ["Se", 0.8327, 0.8187, 0.9906], ["Se", 0.8316, 0.8182, 0.1226], ["W", 0.3333, 0.4854, 0.0571], ["Se", 0.9995, 0.151, 0.992], ["Se", 0.9994, 0.1519, 0.1228], ["W", 0.4986, 0.8181, 0.0568], ["Se", 0.167, 0.4872, 0.9922], ["Se", 0.1656, 0.4854, 0.1229], ["W", 0.4994, 0.3193, 0.0568], ["Se", 0.1655, 0.9842, 0.9913], ["Se", 0.1657, 0.9849, 0.1228], ["W", 0.6658, 0.6519, 0.0564], ["Se", 0.3325, 0.3192, 0.9915], ["Se", 0.3326, 0.3186, 0.123], ["W", 0.8325, 0.9847, 0.057], ["Se", 0.4988, 0.652, 0.9908], ["Se", 0.4991, 0.6513, 0.1221], ["W", 0.6657, 0.1536, 0.0566], ["Se", 0.3325, 0.8184, 0.9912], ["Se", 0.3331, 0.819, 0.1231], ["W", 0.8325, 0.4858, 0.0568], ["Se", 0.4983, 0.1521, 0.9907], ["Se", 0.4989, 0.1525, 0.1226], ["W", 0.998, 0.8173, 0.057], ["Se", 0.666, 0.4851, 0.9906], ["Se", 0.6658, 0.486, 0.1227], ["W", 0.9983, 0.3185, 0.0573], ["Se", 0.6659, 0.9857, 0.991], ["Se", 0.6661, 0.9869, 0.1216], ["O", 0.6238, 0.9431, 0.6906], ["Ga", 0.1487, 0.2671, 0.3141], ["Zr", 0.2889, 0.5534, 0.6649], ["Zr", 0.3986, 0.5685, 0.3408], ["Ga", 0.9061, 0.5764, 0.5856], ["O", 0.7652, 0.1144, 0.6001], ["Ga", 0.0676, 0.8672, 0.6207], ["O", 0.5805, 0.159, 0.5163], ["O", 0.2739, 0.4221, 0.838], ["O", 0.3666, 0.9757, 0.308], ["O", 0.5354, 0.1105, 0.6328], ["Zr", 0.509, 0.2148, 0.7841], ["O", 0.0676, 0.1465, 0.7005], ["O", 0.6303, 0.0597, 0.3553], ["O", 0.5245, 0.3555, 0.4744], ["O", 0.0413, 0.297, 0.7897], ["O", 0.8541, 0.1128, 0.4083], ["O", 0.528, 0.8056, 0.7908], ["O", 0.458, 0.0129, 0.735], ["O", 0.7222, 0.7787, 0.6909], ["Zr", 0.404, 0.8947, 0.8141], ["Ga", 0.6763, 0.5847, 0.3647], ["Ga", 0.9444, 0.174, 0.739], ["Ga", 0.3796, 0.1241, 0.6423], ["O", 0.0508, 0.8413, 0.4647], ["Ga", 0.1285, 0.2433, 0.8481], ["Zr", 0.1136, 0.4843, 0.826], ["O", 0.2879, 0.5709, 0.5772], ["O", 0.0861, 0.7199, 0.5897], ["O", 0.5522, 0.87, 0.4293], ["Zr", 0.2576, 0.9129, 0.4712], ["O", 0.7483, 0.7545, 0.7903], ["Zr", 0.2758, 0.7487, 0.5722], ["Ga", 0.7063, 0.8067, 0.2735], ["O", 0.5146, 0.4209, 0.7722], ["O", 0.1338, 0.1051, 0.2939], ["O", 0.7665, 0.3018, 0.4363], ["O", 0.7216, 0.852, 0.5853], ["O", 0.4864, 0.4673, 0.3824], ["N", 0.2175, 0.966, 0.6665], ["O", 0.3129, 0.9349, 0.5468], ["Ga", 0.5865, 0.8446, 0.6311], ["N", 0.0357, 0.9733, 0.5688], ["O", 0.0871, 0.8663, 0.3241], ["Zr", 0.3473, 0.2931, 0.4276], ["O", 0.4243, 0.7557, 0.3074], ["O", 0.3132, 0.6351, 0.3924], ["O", 0.19, 0.1624, 0.8974], ["O", 0.9119, 0.4374, 0.547], ["N", 0.8099, 0.6461, 0.5481], ["Ga", 0.9164, 0.9116, 0.8035], ["Zr", 0.6842, 0.6567, 0.6197], ["O", 0.0039, 0.8395, 0.848], ["O", 0.0187, 0.1254, 0.4846], ["O", 0.931, 0.9049, 0.3814], ["Ga", 0.9289, 0.8213, 0.5191], ["O", 0.5033, 0.6631, 0.6374], ["Ga", 0.751, 0.4485, 0.702], ["Zr", 0.1871, 0.0066, 0.8623], ["Ga", 0.9073, 0.4281, 0.474], ["O", 0.328, 0.1624, 0.3752], ["Ga", 0.5991, 0.0671, 0.5709], ["O", 0.8609, 0.7947, 0.2612], ["O", 0.0144, 0.5751, 0.8561], ["O", 0.0277, 0.3115, 0.886], ["O", 0.9925, 0.5829, 0.429], ["O", 0.3791, 0.2225, 0.7027], ["Ga", 0.9013, 0.9887, 0.4363], ["N", 0.8024, 0.8689, 0.49], ["O", 0.7198, 0.0433, 0.5038], ["O", 0.8262, 0.984, 0.2952], ["O", 0.1877, 0.3009, 0.3889], ["O", 0.2944, 0.9126, 0.8726], ["Zr", 0.0287, 0.6831, 0.794], ["O", 0.8967, 0.7279, 0.6472], ["O", 0.5256, 0.6302, 0.4808], ["O", 0.6083, 0.6746, 0.3227], ["O", 0.361, 0.1979, 0.5808], ["O", 0.2891, 0.1142, 0.4808], ["O", 0.0091, 0.8751, 0.7446], ["O", 0.4386, 0.0146, 0.429], ["O", 0.5407, 0.0906, 0.8285], ["O", 0.2788, 0.4305, 0.2912], ["O", 0.8316, 0.0084, 0.773], ["Ga", 0.243, 0.031, 0.3279], ["N", 0.5875, 0.5853, 0.8621], ["Zr", 0.9182, 0.3186, 0.6243], ["O", 0.8359, 0.2132, 0.6954], ["O", 0.3333, 0.404, 0.6434], ["O", 0.0787, 0.0817, 0.8072], ["O", 0.3045, 0.6617, 0.8338], ["N", 0.2696, 0.3245, 0.5157], ["Zr", 0.4274, 0.5917, 0.8094], ["Zr", 0.9798, 0.736, 0.3898], ["O", 0.3813, 0.5358, 0.7327], ["O", 0.8427, 0.4491, 0.6418], ["Ga", 0.6348, 0.1116, 0.6953], ["O", 0.65, 0.2724, 0.725], ["O", 0.3057, 0.1074, 0.7975], ["Ga", 0.4498, 0.4158, 0.7015], ["Ga", 0.9713, 0.9419, 0.309], ["Zr", 0.8721, 0.0412, 0.5534], ["N", 0.828, 0.5812, 0.7564], ["Ga", 0.8453, 0.737, 0.719], ["Ga", 0.1069, 0.3205, 0.5083], ["O", 0.2273, 0.8252, 0.7689], ["Zr", 0.1718, 0.0752, 0.7311], ["O", 0.5842, 0.8056, 0.2282], ["O", 0.77, 0.6307, 0.4282], ["Ga", 0.1689, 0.6053, 0.4356], ["O", 0.0922, 0.4314, 0.6575], ["Ga", 0.4565, 0.2099, 0.5209], ["O", 0.6519, 0.3731, 0.837], ["Zr", 0.6024, 0.8223, 0.4984], ["O", 0.3126, 0.7526, 0.6574], ["O", 0.2495, 0.7221, 0.4918], ["N", 0.0641, 0.411, 0.4566], ["Zr", 0.6502, 0.1068, 0.4405], ["Zr", 0.6459, 0.5558, 0.4931], ["Ga", 0.1879, 0.1341, 0.5395], ["Ga", 0.299, 0.8761, 0.7011], ["O", 0.8364, 0.626, 0.3323], ["Ga", 0.0161, 0.2858, 0.4021], ["Ga", 0.6763, 0.8606, 0.7465], ["Ga", 0.3638, 0.4503, 0.5713], ["Ga", 0.7991, 0.0992, 0.336], ["O", 0.2161, 0.8007, 0.3972], ["Ga", 0.6806, 0.5445, 0.8055], ["O", 0.5045, 0.8721, 0.5683], ["O", 0.5475, 0.5131, 0.5671], ["Zr", 0.4156, 0.8665, 0.3737], ["O", 0.6259, 0.4938, 0.6707], ["O", 0.0824, 0.5593, 0.7601], ["O", 0.9785, 0.2587, 0.328], ["O", 0.0071, 0.2479, 0.5693], ["H", 0.6213, 0.8795, 0.203], ["H", 0.4755, 0.7879, 0.2738], ["H", 0.8534, 0.7146, 0.2824], ["H", 0.3232, 0.908, 0.2808], ["H", 0.5472, 0.5096, 0.8893], ["H", 0.6523, 0.6724, 0.881], ["H", 0.722, 0.3633, 0.8539], ["H", 0.0563, 0.3333, 0.9223]]}, "structure_after_r2scan": {"lattice_angstrom": [[11.424, 0.0, 0.0], [-5.712, 9.894, 0.0], [0.0, 0.0, 25.244]], "sites_fractional": [["W", 0.1788, 0.6538, 0.0583], ["Se", 0.8454, 0.3196, 0.9913], ["Se", 0.8454, 0.319, 0.1239], ["W", 0.3466, 0.9847, 0.0577], ["Se", 0.0126, 0.6525, 0.9913], ["Se", 0.0118, 0.6523, 0.1245], ["W", 0.1799, 0.1531, 0.0579], ["Se", 0.8454, 0.8186, 0.9913], ["Se", 0.8446, 0.8181, 0.1241], ["W", 0.3461, 0.4844, 0.058], ["Se", 0.0124, 0.1504, 0.9923], ["Se", 0.0126, 0.152, 0.1242], ["W", 0.5109, 0.8176, 0.0579], ["Se", 0.1803, 0.4877, 0.9927], ["Se", 0.1786, 0.4852, 0.1239], ["W", 0.5113, 0.3185, 0.0578], ["Se", 0.179, 0.9847, 0.9922], ["Se", 0.1791, 0.9849, 0.1237], ["W", 0.6788, 0.6523, 0.0576], ["Se", 0.3457, 0.319, 0.9914], ["Se", 0.3456, 0.3185, 0.1246], ["W", 0.8461, 0.9849, 0.0579], ["Se", 0.5113, 0.6517, 0.9916], ["Se", 0.5115, 0.6503, 0.1236], ["W", 0.6787, 0.1538, 0.0574], ["Se", 0.3454, 0.8181, 0.9913], ["Se", 0.346, 0.819, 0.1246], ["W", 0.8465, 0.4861, 0.0578], ["Se", 0.5116, 0.1523, 0.991], ["Se", 0.5121, 0.1522, 0.1239], ["W", 0.0109, 0.8173, 0.0579], ["Se", 0.6789, 0.4851, 0.9917], ["Se", 0.6789, 0.4857, 0.1238], ["W", 0.0112, 0.3179, 0.0579], ["Se", 0.6787, 0.9853, 0.9917], ["Se", 0.6794, 0.9872, 0.1227], ["O", 0.6206, 0.9437, 0.6905], ["Ga", 0.1436, 0.2667, 0.3146], ["Zr", 0.2864, 0.5529, 0.6645], ["Zr", 0.3959, 0.5697, 0.3406], ["Ga", 0.9025, 0.5762, 0.5853], ["O", 0.7631, 0.1128, 0.5999], ["Ga", 0.0643, 0.8668, 0.6204], ["O", 0.5791, 0.1605, 0.5161], ["O", 0.2727, 0.4231, 0.8373], ["O", 0.363, 0.9775, 0.308], ["O", 0.534, 0.1123, 0.6321], ["Zr", 0.5041, 0.2135, 0.7836], ["O", 0.0668, 0.1499, 0.7009], ["O", 0.6253, 0.0581, 0.3551], ["O", 0.521, 0.3557, 0.4743], ["O", 0.0387, 0.298, 0.7898], ["O", 0.8473, 0.1105, 0.408], ["O", 0.5242, 0.8058, 0.7899], ["O", 0.4536, 0.0135, 0.7339], ["O", 0.7195, 0.7812, 0.6891], ["Zr", 0.3993, 0.8934, 0.8141], ["Ga", 0.6726, 0.5842, 0.3649], ["Ga", 0.9423, 0.1762, 0.7389], ["Ga", 0.3768, 0.1233, 0.6421], ["O", 0.0474, 0.8422, 0.4639], ["Ga", 0.1277, 0.2448, 0.8485], ["Zr", 0.1099, 0.4841, 0.8267], ["O", 0.2836, 0.5702, 0.5762], ["O", 0.0826, 0.7195, 0.5892], ["O", 0.5481, 0.8705, 0.4299], ["Zr", 0.2542, 0.9128, 0.4708], ["O", 0.7461, 0.757, 0.7884], ["Zr", 0.2726, 0.7482, 0.5721], ["Ga", 0.7024, 0.8059, 0.2731], ["O", 0.5114, 0.4205, 0.771], ["O", 0.1296, 0.105, 0.295], ["O", 0.7659, 0.3015, 0.4352], ["O", 0.7173, 0.8514, 0.5836], ["O", 0.4821, 0.468, 0.3827], ["N", 0.2145, 0.9658, 0.6657], ["O", 0.3092, 0.9345, 0.5464], ["Ga", 0.5854, 0.8451, 0.6312], ["N", 0.0325, 0.9732, 0.5682], ["O", 0.084, 0.867, 0.3246], ["Zr", 0.3426, 0.2928, 0.428], ["O", 0.4226, 0.7571, 0.3077], ["O", 0.3098, 0.6348, 0.3921], ["O", 0.1913, 0.1647, 0.8974], ["O", 0.908, 0.4373, 0.5463], ["N", 0.8065, 0.6457, 0.5476], ["Ga", 0.9145, 0.9134, 0.8027], ["Zr", 0.6818, 0.6567, 0.6194], ["O", 0.0008, 0.8401, 0.8468], ["O", 0.012, 0.1265, 0.484], ["O", 0.9251, 0.9035, 0.3808], ["Ga", 0.9251, 0.8204, 0.5185], ["O", 0.5004, 0.6629, 0.636], ["Ga", 0.7478, 0.4484, 0.7018], ["Zr", 0.1834, 0.0061, 0.863], ["Ga", 0.9052, 0.4296, 0.4734], ["O", 0.326, 0.1637, 0.3754], ["Ga", 0.5975, 0.0675, 0.5705], ["O", 0.8571, 0.7934, 0.2612], ["O", 0.0116, 0.5763, 0.8563], ["O", 0.0272, 0.3126, 0.8865], ["O", 0.9908, 0.5842, 0.4284], ["O", 0.3754, 0.222, 0.7022], ["Ga", 0.8964, 0.9875, 0.4359], ["N", 0.7994, 0.8688, 0.4897], ["O", 0.715, 0.0427, 0.5039], ["O", 0.8216, 0.9829, 0.2952], ["O", 0.1809, 0.2965, 0.3895], ["O", 0.2896, 0.9109, 0.8725], ["Zr", 0.0246, 0.6818, 0.794], ["O", 0.8929, 0.728, 0.6467], ["O", 0.5218, 0.6314, 0.4809], ["O", 0.6057, 0.674, 0.3224], ["O", 0.3583, 0.1972, 0.5805], ["O", 0.2865, 0.1138, 0.4808], ["O", 0.0061, 0.8771, 0.7431], ["O", 0.4364, 0.0161, 0.429], ["O", 0.5357, 0.0894, 0.8278], ["O", 0.2753, 0.4297, 0.2923], ["O", 0.8296, 0.0099, 0.7721], ["Ga", 0.2395, 0.0319, 0.3282], ["N", 0.5861, 0.5853, 0.8613], ["Zr", 0.9151, 0.319, 0.6244], ["O", 0.8329, 0.2137, 0.695], ["O", 0.3302, 0.4031, 0.6425], ["O", 0.0766, 0.0829, 0.8076], ["O", 0.3016, 0.6617, 0.8336], ["N", 0.2657, 0.3232, 0.5153], ["Zr", 0.425, 0.5925, 0.8088], ["Zr", 0.9773, 0.7368, 0.3894], ["O", 0.3772, 0.5353, 0.7319], ["O", 0.8393, 0.449, 0.6414], ["Ga", 0.6306, 0.1115, 0.6952], ["O", 0.6461, 0.2724, 0.7245], ["O", 0.3012, 0.1032, 0.797], ["Ga", 0.4464, 0.4151, 0.7006], ["Ga", 0.9671, 0.941, 0.3085], ["Zr", 0.8703, 0.0416, 0.553], ["N", 0.8241, 0.5816, 0.7558], ["Ga", 0.8408, 0.7374, 0.7189], ["Ga", 0.1037, 0.3209, 0.5084], ["O", 0.2236, 0.8229, 0.768], ["Zr", 0.169, 0.0758, 0.7311], ["O", 0.5804, 0.8058, 0.2282], ["O", 0.7669, 0.6308, 0.4283], ["Ga", 0.1666, 0.6045, 0.4357], ["O", 0.0893, 0.4324, 0.6572], ["Ga", 0.4543, 0.21, 0.5206], ["O", 0.6465, 0.3706, 0.8363], ["Zr", 0.599, 0.8227, 0.4991], ["O", 0.3088, 0.7515, 0.6569], ["O", 0.2451, 0.7221, 0.4916], ["N", 0.0612, 0.411, 0.4566], ["Zr", 0.6475, 0.107, 0.4404], ["Zr", 0.6418, 0.556, 0.4928], ["Ga", 0.1868, 0.1339, 0.5402], ["Ga", 0.2945, 0.8753, 0.7007], ["O", 0.8326, 0.625, 0.3328], ["Ga", 0.0102, 0.2831, 0.4029], ["Ga", 0.6736, 0.8614, 0.7463], ["Ga", 0.3615, 0.4508, 0.5704], ["Ga", 0.7946, 0.099, 0.3355], ["O", 0.2148, 0.8031, 0.397], ["Ga", 0.677, 0.5415, 0.8052], ["O", 0.501, 0.8723, 0.5687], ["O", 0.5449, 0.5121, 0.5666], ["Zr", 0.4138, 0.8688, 0.3734], ["O", 0.6229, 0.4939, 0.67], ["O", 0.0773, 0.5575, 0.7608], ["O", 0.9737, 0.2578, 0.3284], ["O", 0.0046, 0.2485, 0.5694], ["H", 0.6177, 0.8831, 0.2047], ["H", 0.4726, 0.7887, 0.2737], ["H", 0.8497, 0.7131, 0.282], ["H", 0.3235, 0.9132, 0.2794], ["H", 0.5453, 0.5106, 0.889], ["H", 0.6509, 0.6729, 0.88], ["H", 0.7131, 0.3595, 0.8556], ["H", 0.0506, 0.331, 0.9234]]}, "definitions": "The barrier for holes is the channel's valence edge less the insulator's, and that for electrons is the insulator's conduction edge less the channel's. By our own rule, the glass's valence edge passes over one filled level for every 20 anions, which in oxides usually puts it 0.2 to 0.7 eV under the highest, and with nitrogen can put it further. Its conduction edge passes over up to as many empty levels that are spread over fewer than ten atoms.", "run_times": ["r²SCAN and HSE06 on the channel in our DFT code, 2 runs (3 to 12 atoms): 24 to 45 s each on 16 vCPUs (AMD EPYC, Intel Xeon).", "melt, quench and vibrations of the glass with PET-MAD, 6 runs (118 atoms): 2,119 to 3,354 s each on 4 vCPUs (AMD EPYC).", "r²SCAN relaxation of the glass in our DFT code, 6 runs (118 atoms): 194 to 654 s each on 16 vCPUs (AMD EPYC).", "levels of the glass in our DFT code, once with HSE06 and twice with dielectric-dependent PBE0, 6 runs (118 atoms): 356 to 758 s each on 16 vCPUs (AMD EPYC, Intel Xeon).", "melt and quench of the film with PET-MAD, 16 runs (143 atoms): 2,160 to 3,757 s each on 4 vCPUs (AMD EPYC).", "relaxation of the sheet on the film with PET-MAD and D3, 16 runs (179 atoms): 588 to 1,234 s each on 4 vCPUs (AMD EPYC).", "r²SCAN+rVV10 relaxation of the stack in our DFT code, 16 runs (179 atoms): 93 to 148 s each on 16 vCPUs (AMD EPYC, Intel Xeon)."]}